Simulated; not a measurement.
{"formula": "Sc5Co2Te", "space_group": "I4/mcm", "property": "plasma frequency and Fermi velocity", "method": {"name": "r²SCAN", "program": "The DFT code and BoltzTraP2 26.3.1", "known_error": "In our tests on 28 metals, its plasma frequencies missed the measured ones by 13% in the median and were mostly too high, most of all in the magnets Fe and FeSn, at 1.7 and 2.6 times the measured."}, "notes": ["BoltzTraP2 interpolated the bands from 452 irreducible k-points. The sums over the Fermi surface are at 300 K, without spin–orbit coupling. The plasma frequency is Drude's, unscreened. All electrons are taken to have one mean free path λ, which isn't calculated. Correlations that make electrons heavier are left out.", "These are the figures of the magnetic order that is given, and can change much with that order.", "The remaining notes are on the crystal's structure and ground state.", "r²SCAN can give a metal moments that are too large, or that the real one lacks, and can choose the wrong order."], "caution": "The crystal's structure or ground state is in some doubt; see the notes after the results.", "structure": {"cell": {"a": 6.878, "c": 13.478}, "sites": [["Sc", "4c", 0, 0, 0], ["Sc", "16l", 0.157, 0.657, 0.1318], ["Co", "8h", 0.3614, 0.8614, 0], ["Te", "4a", 0, 0, 0.25]], "relaxed_in": "r²SCAN", "starting_structure": "a calculated one from the Alexandria database"}, "values": {"plasma_frequency_eV": 1.47, "rms_fermi_velocity_1e5_m_per_s": 1.56, "resistivity_times_mean_free_path_1e-16_ohm_m2": 39.2, "lowest_plasma_frequency_eV": 1.43, "highest_plasma_frequency_eV": 1.49, "resistivity_times_mean_free_path_along_best_axis_1e-16_ohm_m2": 37.3, "resistivity_times_mean_free_path_along_worst_axis_1e-16_ohm_m2": 40.2, "spin_polarisation_of_current_percent": 7}, "ground_state": {"method": "r²SCAN", "program": "dft", "energy_above_hull_meV_per_atom": 52, "magnetic_order": "ferromagnetic", "kind_of_order_is_decided_in_this_method": false}, "notes_on_the_results": {"notes": ["The plasma frequency is 1.49 eV in the ab plane and 1.43 along c, with a root mean square of 1.47.", "The resistivity times λ is 40.2 × 10⁻¹⁶ Ω m² in the ab plane and 37.3 along c, with a harmonic mean of 39.2.", "The mean plasma frequency is 1.07 eV for the majority spin and 1.01 eV for the minority spin, which add in squares. In these sums the two spins have 0.32 and 0.35 states per eV and atom, with root-mean-square velocities of 1.65 and 1.47 × 10⁵ m/s. With one relaxation time, the current's spin polarisation is 7%, in favour of the majority spin.", "The remaining notes are on the crystal's structure and ground state.", "The magnetic order is undecided, since the lowest states are too close to rank with confidence."]}, "run_times": {"this_property": ["r²SCAN single point with band energies, 7 runs (16 atoms, 288 k-points, spin-polarised): from 45 s (bands at 452 k-points) to 97 s (bands at 180 k-points) on 16 vCPUs, summing to 7.7 min.", "BoltzTraP2, band interpolation and Boltzmann transport, 4 runs (16 atoms): from 4 s (20 bands, 180 irreducible k-points) to 7 s (20 bands, 452 irreducible k-points) on 4 vCPUs (AMD EPYC), summing to 22 s.", "Together these used 2.1 vCPU-hours."]}}